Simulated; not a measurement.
{"formula": "MgB4", "space_group": "Pnma", "property": "relaxed structure and ground state", "method": {"name": "PBE", "program": "VASP 6.6.1", "in_general": "The crystal is relaxed with density functional theory in VASP, a plane-wave PAW code, using PBE, a GGA functional, with spin. DFT starts from a learned potential's guess (PET-MAD or PET-OMat) where that lies near the starting structure, and from the starting structure too where the guess goes far. A few collinear magnetic orders are tried wherever a moment survives, and the relaxation keeps the starting symmetry unless such an order lowers it. All this is at 0 K, for perfectly ordered crystals, without zero-point energy, spin–orbit coupling, a Hubbard U or long-range dispersion forces. VASP gives the energies, forces and stresses, and our own optimiser moves the atoms and the cell, with the stress corrected for the finite cutoff."}, "values": {"volume_Å3_per_atom": 8.95, "density_g_per_cm3": 2.51, "formation_energy_eV_per_atom": -0.139, "band_gap_eV": 0.35, "least_direct_gap_eV": 0.74, "magnetic_order": "none"}, "structure": {"cell": {"a": 5.485, "b": 4.396, "c": 7.423}, "sites": [["Mg", "4c", 0.0456, 0.25, 0.1377], ["B", "4c", 0.0533, 0.25, 0.647], ["B", "4c", 0.2225, 0.25, 0.8462], ["B", "8d", 0.1323, 0.058, 0.4368]], "relaxed_in": "PBE", "starting_structure": "a measured one from the Crystallography Open Database", "before_relaxation": {"space_group": "Pnma", "cell": {"a": 5.464, "b": 4.428, "c": 7.472}, "sites": [["Mg", "4c", 0.051, 0.25, 0.136], ["B", "4c", 0.059, 0.25, 0.646], ["B", "4c", 0.225, 0.25, 0.843], ["B", "8d", 0.13, 0.058, 0.434]]}}, "measured": ["Measured at an unlisted temperature: a = 5.464 Å, b = 4.428 Å and c = 7.472 Å (Comptes Rendus Hebdomadaires des Seances de l'Academie des Sciences, Serie C, Sciences Chimiques 275, 41, 1972; COD 1511477). The relaxed volume is 1.0% smaller. In the measured cell, the relaxed fractional coordinates put every atom within 0.04 Å of its measured place."], "notes_on_the_results": {"notes": ["Relaxed MgB₄: space group Pnma, 20 atoms in the primitive cell, 8.95 Å³ per atom, 2.51 g/cm³", "Neighbours: Mg has 13 B at 2.37 to 2.97 Å and 2 Mg at 3.04 Å [2 more B at 3.11 Å]. B1 has 6 B at 1.75 to 1.83 Å and 2 Mg at 2.77 Å. B2 has 4 B (2 at 1.71, 1 at 1.75 and 1 at 1.81 Å) and 3 Mg (1 at 2.37 and 2 at 2.65 Å). B3 has 5 B at 1.69 to 1.83 Å and 3 Mg (1 at 2.42, 1 at 2.48 and 1 at 2.68 Å).", "Formation energy: −0.139 eV per atom, from hcp Mg (space group P6_3/mmc) and α-rhombohedral B (space group R-3m).", "Magnetism: no moments survive from a start with parallel spins.", "Band gap (PBE): 0.35 eV, indirect, from Γ to a point near k = (0.32, 0, 0.46). The least direct gap is 0.74 eV, at a point near k = (0, 0, 0.18). Here k is in the reciprocal axes of the conventional cell."]}, "run_times": {"this_calculation": ["VASP, PBE single point, 2 runs (20 atoms): 23 s (36 k-points, spin-polarised, light settings) and 23 s (120 k-points) on 32 vCPUs.", "The learned potential PET-OMat, finite-difference Hessian to precondition DFT's relaxation (20 atoms): 11 s on 4 vCPUs (Intel Xeon).", "VASP, PBE relaxation (20 atoms, 72 k-points, 4 steps): 62 s on 32 vCPUs (Intel Xeon).", "VASP, PBE single point with band energies (20 atoms, 120 k-points, bands at 172 k-points): 61 s on 32 vCPUs (Intel Xeon).", "Together these used 91 vCPU-minutes."]}}